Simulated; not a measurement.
{"film": "amorphous In–Si oxide (In:Si = 5:1)", "defect": "one added H", "series": "Added H atoms in amorphous In–Si oxide (In:Si = 5:1), from site to site", "method": "Plane-wave PAW DFT in our DFT code, at the one k-point (¼, ¼, ¼) and at the film's own fixed lattice. r²SCAN found the structures, with the middle of a smooth cutoff at 330 eV in the searches and then at 540 eV. HSE06, DD-PBE0 and HISS are single points at those structures, at 510 eV. DD-PBE0 has 1/ε∞ = 0.274 of exact exchange, by the film's calculated ε∞, and HISS is a double range-separated hybrid. An even number of electrons was relaxed without spin, and then tested for a lower magnetic state in r²SCAN, but in the hybrids only at saddles with a narrow gap. \"HSE06, relaxed\" is no single point, but has each structure converged again in HSE06. At each charge DFT relaxed starting structures about the site, and for a full shell that stayed there a learned potential proposed more. The lowest form at the site was taken, which needn't be the lowest in the cell. Where hops were searched, it then settled, step by step, into any lower minimum that it reaches with its electrons kept, either over less than 0.2 eV or, if that minimum is no hop away, by a way no higher than its lowest hop. Values are for the settled form unless they say otherwise. H was searched throughout one sphere, of radius 3.5 Å about an O, so its forms lie at different places. At +1 it's a hydroxyl. At −1 it was searched as H⁻ on metal, and separately as a hydroxyl beside two electrons that metals trap within 4.2 Å of the H, and a level takes the lower of those in each method unless it says otherwise. That second search mostly began by drawing two metals together as the O between them made way, or by making room for a lone pair on any Sn, Sb or Ge. It had no learned potential, hops or settling, so how fast its form arises is unknown, and charge 0 wasn't started from it. A hop moves an O or H by over 1.5 Å to another site, or changes what an H is bonded to. It keeps any trapped electrons at every minimum and saddle on its way, and in r²SCAN has a barrier back of at least 0.15 eV. Its barrier is r²SCAN's highest saddle over the start, with no zero-point energy or correction for images. Where it has several, those within 0.1 eV of that one were tested too, and some lower ones, as where its prefactor is large. Its rate adds the waiting time over any of them that lengthens the wait by a quarter or more in some method. An untested one may still be the slowest. A rate is along that one way, and counts no time in any minimum but the start. A hop's end may fall further. A single hop may be undone, so these aren't the activation energies of diffusion. Climbing-image nudged elastic bands (NEBs) ran towards the likeliest neighbouring minima. A saddle was sought at each hump, and any that converged was relaxed down both sides, until saddles, or NEBs with no hump, joined the two ends, or a few rounds had run. The lowest hops found are given, with each sort of end in turn. Rates are from harmonic transition-state theory with quantum modes and no thermal expansion, times Skodje and Truhlar's tunnelling factor for a parabolic barrier. A prefactor is one saddle's rate divided by exp(−barrier/kT), so it includes the zero-point energy, which the barrier leaves out. Every method's rate has r²SCAN's prefactor, in which any other mode within 15 cm⁻¹ of zero counts as 15. The modes are the whole cell's, at the lower cutoff. Structures and charges are r²SCAN's. A metal counts as bonded to O and to H within 2.65 and 2.45 Å for In and 2.15 and 1.95 Å for Si. A bond to O is broken or made if it passes that by 0.15 Å on both sides. Coordinates are in Å from the O, the vacant site, the H or the middle of two H.", "film's_making": "The film is modelled by 6 cubic and periodic cells of 155 atoms, with no surface and no hydrogen of their own. They're fully oxidised (In at +3, Si at +4), so no cation dopes them, and they have no carriers. A learned potential cooled each from a melt, at 30 K/ps from 1,900 to 700 K, at no pressure. Its cations began mixed at random, and cells so small can't show whether they would separate. r²SCAN relaxed the cells to zero pressure, though a cube keeps a shear stress, mostly of 1 to 2 GPa, and aged them: it put a vacancy (neutral, and +2) or a proton at each O, or a hydride beside each metal atom, relaxed, undid that and relaxed again, and kept forms that were over 0.04 eV lower with no O–O or metal–metal bond. A wider search can still find lower ones. A sputtered or ALD film isn't made so, and its structure may differ.", "known_errors": "A random sample of defects was repeated, across some tens of amorphous oxides of In or Sn with various other cations. At the same structures, 55 r²SCAN barriers differed in VASP by 0.04 eV (root mean square; 5% of their mean). Against the RPA at the same structures, 227 barriers differed by 14% of their mean in r²SCAN, 8% in HSE06, 7% in DD-PBE0 and 18% in HISS (root mean squares). On average r²SCAN's were 7% lower, and HISS's 7% higher. The following tests are of the same methods in amorphous In–Ga–Zn oxides, and not in this film. At 34 sites r²SCAN's search was repeated with twice the effort and another seed. Of their 50 lowest barriers, 37 stayed within 0.05 eV. The rest moved by a median of 24%, and three several-fold, mostly as the defect began in another form. At the full cutoff and with opposite finite differences, 12 hops' r²SCAN prefactors moved by 0.08 of a decade (root mean square; 20%), but the harmonic approximation itself wasn't tested. Converged again in cells eight times as large, in r²SCAN at the lower cutoff, 61 barriers moved by 0.10 eV (root mean square; 12% of their mean), and most where the defect rearranges the film widely. Nine more had saddles whose filled level lay over r²SCAN's conduction edge or within 0.3 eV of it, and at least four of those ionised. Even with their electrons kept at the defect, the nine fell by 25% on average (17% in HSE06 at those structures), and two by over 75%. ", "lab_check": "Nothing that this method gives for defects in this film has been checked against measurements. Against six measured amorphous oxides with Sn or Mg, HSE06's gaps were on average 31% too narrow, and HISS's and DD-PBE0's 12 and 15% off (root mean squares). What follows is of the same method in oxides of In, Ga and Zn alone. We found no measurement of single hops in a film, or of H⁻'s, so only H⁺'s long-range diffusion was tested. For H⁺ in crystalline In₂O₃, HSE06's diffusivity at 450 °C was 6 times the measured one, within our bar of 30 times, but its activation energy was 44% (0.21 eV) too high, which misses our bar of 25%. In amorphous InGaZnO₄, HSE06's diffusivity (a geometric mean of eight cells) was off from four measured ones by a factor of 12 (from the logarithms' root mean square), within the bar of 30, being about 12 times too low at 100 °C and 19 times too high at 400. Its activation energy was 54% (0.44 eV) over the slope through those four, which misses the bar of 25%, and the other methods' were 46 to 68% over. The search was widened after the first comparison, in which HSE06 had a factor of 14 and 61%. The four are from one study, by way of a later paper's figure, of films rich in H whose ratio we took to be 1:1:1, and don't lie on one line: deuterium's slope up to 200 °C is 0.89 eV, and H's from 300 °C is 1.29. In crystalline ZnO, where we set no bar as measured slopes disagree, HSE06's diffusivity at 300 °C was about 85 times two measured ones, which traps may lower. Models of films' anneals and transistors' drift that were built on like calculations have missed their tests against measurements.", "cell": {"atoms": "In50 Si10 O95", "side_Å": 12.6, "film's_density_g/cm³": 6.14}, "site": "cell 1, site 68, an O that was chosen at random, apart from its cell's others", "charges": [{"charge": "+1", "start": {"hydrogen_is": "a hydroxyl", "hydrogen": [{"nearest_O_Å": 1.054, "next_O_Å": 1.41, "between_those_O_Å": 2.47, "nearest_O's_metals": "Si at 1.65 Å (4 O), In at 2.16 Å (6 O)", "Bader_charge_e": 0.64}]}, "search": "32 relaxations at neighbouring places, 41 NEBs and 54 saddles", "hops": [{"hop": "the proton moves to another O", "saddles_on_the_way": 2, "at_the_highest": "H turns on its O", "H_moves_Å": [3.08], "film's_change": {"furthest_move": "O by 0.90 Å", "move_over_0.5_Å": "4 O", "bonds_broken": "1 In–O", "bonds_made": "2 In–O"}, "saddle": {"its_unstable_mode_moves_most": "H", "hydrogen": [{"nearest_O_Å": 0.967, "next_O_Å": 2.04, "between_those_O_Å": 2.84, "nearest_O's_metals": "Si at 1.66 Å (4 O), In at 2.16 Å (6 O)", "Bader_charge_e": 0.62}], "atoms_within_3.5_Å_of_the_moving_H_xyz": "H 0.00 0.00 0.00; O 0.16 -0.64 0.70; O 0.03 0.07 -2.04; O 0.32 2.19 -0.02; Si 1.73 -0.65 1.23; O -2.46 0.34 0.14; In 1.72 1.31 -1.34; In -1.80 -1.45 1.16; O 2.61 -0.49 -0.15; In -2.09 -0.33 -1.83; O -1.61 -2.17 -0.92; O 1.99 0.79 1.97; In -1.86 2.46 -0.28; In 0.59 2.42 2.15", "imaginary_wavenumber_cm⁻¹": 493}, "end": {"hydrogen_is": "a hydroxyl", "hydrogen": [{"nearest_O_Å": 0.994, "next_O_Å": 1.81, "between_those_O_Å": 2.76, "nearest_O's_metals": "Si at 1.66 Å (4 O), In at 2.21 Å (6 O)", "Bader_charge_e": 0.65}]}, "end_over_the_start_eV": {"r²SCAN": -0.09, "HSE06": -0.1, "DD-PBE0": -0.11, "HISS": -0.13, "HSE06, relaxed": -0.12}, "barrier_eV": {"r²SCAN": 0.3, "HSE06": 0.28, "DD-PBE0": 0.27, "HISS": 0.23, "HSE06, relaxed": 0.26}, "barrier's_range_across_methods": {"eV": 0.07, "percent_of_their_mean": 27}, "zero-point_change_eV": 0.01, "other_saddles_that_slow_it": [{"over_r²SCAN's_highest_eV": {"r²SCAN": -0.07, "HSE06": -0.08, "DD-PBE0": -0.09, "HISS": -0.1}, "imaginary_wavenumber_cm⁻¹": 208, "zero-point_change_eV": 0.02, "prefactor_THz": {"100 °C": 8.7, "250 °C": 13.0, "400 °C": 17.0}}], "rates": {"100 °C": {"prefactor_THz": 15.0, "log10_of_the_rate_per_second": {"r²SCAN": 9.1, "HSE06": 9.4, "DD-PBE0": 9.5, "HISS": 10.1, "HSE06, relaxed": 9.6}, "range_in_decades": 1.0, "H's_rate_over_D's": 1.0}, "250 °C": {"prefactor_THz": 22.0, "log10_of_the_rate_per_second": {"r²SCAN": 10.3, "HSE06": 10.6, "DD-PBE0": 10.7, "HISS": 11.1, "HSE06, relaxed": 10.7}, "range_in_decades": 0.7, "H's_rate_over_D's": 1.0}, "400 °C": {"prefactor_THz": 28.0, "log10_of_the_rate_per_second": {"r²SCAN": 11.0, "HSE06": 11.2, "DD-PBE0": 11.3, "HISS": 11.6, "HSE06, relaxed": 11.3}, "range_in_decades": 0.6, "H's_rate_over_D's": 1.0}}, "notes": ["Its rates, and H's over D's (in r²SCAN), count the other saddle given too, while the barrier and the prefactor beside them are those of r²SCAN's highest alone. A height over it is from single points at both saddles, as the search left them, with spin tested only at a narrow gap. Relaxed HSE06 takes HSE06's."]}, {"hop": "the proton moves to another O", "saddles_on_the_way": 1, "H_moves_Å": [2.26], "film's_change": {"furthest_move": "O by 0.57 Å", "move_over_0.5_Å": "1 O"}, "saddle": {"its_unstable_mode_moves_most": "H", "hydrogen": [{"nearest_O_Å": 0.97, "next_O_Å": 2.0, "between_those_O_Å": 2.53, "nearest_O's_metals": "Si at 1.67 Å (4 O), In at 2.20 Å (5 O)", "Bader_charge_e": 0.61}], "atoms_within_3.5_Å_of_the_moving_H_xyz": "H 0.00 0.00 0.00; O 0.47 -0.06 0.85; O -0.72 1.84 -0.32; Si -0.25 -1.16 1.87; In 2.14 1.21 0.18; O -1.44 -0.90 -1.85; O 1.23 -1.80 -1.31; O 1.40 1.15 -1.88; In -0.84 1.23 -2.29; O -1.83 -0.83 1.88; In -2.37 1.22 0.89; O -0.05 -2.59 1.19; In -0.57 -2.74 -0.95; O 3.22 -0.53 -0.15; O 0.48 -0.83 3.27; Si 2.74 -1.96 -0.87", "imaginary_wavenumber_cm⁻¹": 333}, "end": {"hydrogen_is": "a hydroxyl", "hydrogen": [{"nearest_O_Å": 1.077, "next_O_Å": 1.3, "between_those_O_Å": 2.37, "nearest_O's_metals": "In at 2.11 Å (6 O), In at 2.17 Å (7 O), In at 2.18 Å (5 O)", "Bader_charge_e": 0.64}]}, "end_over_the_start_eV": {"r²SCAN": -0.01, "HSE06": -0.05, "DD-PBE0": -0.06, "HISS": -0.11, "HSE06, relaxed": -0.03}, "barrier_eV": {"r²SCAN": 0.31, "HSE06": 0.28, "DD-PBE0": 0.27, "HISS": 0.21, "HSE06, relaxed": 0.29}, "barrier's_range_across_methods": {"eV": 0.1, "percent_of_their_mean": 37}, "zero-point_change_eV": 0.02, "rates": {"100 °C": {"prefactor_THz": 2.1, "log10_of_the_rate_per_second": {"r²SCAN": 8.1, "HSE06": 8.5, "DD-PBE0": 8.7, "HISS": 9.5, "HSE06, relaxed": 8.4}, "range_in_decades": 1.4, "H's_rate_over_D's": 0.9}, "250 °C": {"prefactor_THz": 3.3, "log10_of_the_rate_per_second": {"r²SCAN": 9.5, "HSE06": 9.8, "DD-PBE0": 9.9, "HISS": 10.5, "HSE06, relaxed": 9.7}, "range_in_decades": 1.0, "H's_rate_over_D's": 1.0}, "400 °C": {"prefactor_THz": 4.3, "log10_of_the_rate_per_second": {"r²SCAN": 10.3, "HSE06": 10.5, "DD-PBE0": 10.6, "HISS": 11.1, "HSE06, relaxed": 10.5}, "range_in_decades": 0.8, "H's_rate_over_D's": 1.0}}}, {"hop": "the proton moves to another O", "saddles_on_the_way": 1, "H_moves_Å": [3.48], "film's_change": {"furthest_move": "O by 0.75 Å", "move_over_0.5_Å": "1 O", "bonds_broken": "1 In–O"}, "saddle": {"its_unstable_mode_moves_most": "H", "hydrogen": [{"nearest_O_Å": 1.154, "next_O_Å": 1.29, "between_those_O_Å": 2.45, "nearest_O's_metals": "Si at 1.65 Å (4 O), In at 2.21 Å (5 O)", "Bader_charge_e": 0.61}], "atoms_within_3.5_Å_of_the_moving_H_xyz": "H 0.00 0.00 0.00; O 0.49 -0.78 -0.69; O -0.54 0.82 0.85; Si 0.07 -2.16 0.11; In 1.36 1.44 1.40; In -2.12 0.26 -1.29; O -0.35 0.96 -2.29; O -1.52 -2.09 0.32; O 0.87 -1.98 1.52; In 2.25 0.13 -1.68; O 2.89 0.47 0.37; In -2.24 0.47 2.11; O 1.20 2.98 -0.33; Si 0.48 -1.37 2.96; O -3.38 0.47 0.33; O 1.12 0.09 3.27", "imaginary_wavenumber_cm⁻¹": 565}, "end": {"hydrogen_is": "a hydroxyl", "hydrogen": [{"nearest_O_Å": 0.989, "next_O_Å": 1.75, "between_those_O_Å": 2.71, "nearest_O's_metals": "In at 2.11 Å (5 O), In at 2.17 Å (6 O)", "Bader_charge_e": 0.59}]}, "end_over_the_start_eV": {"r²SCAN": 0.23, "HSE06": 0.14, "DD-PBE0": 0.12, "HISS": 0.02, "HSE06, relaxed": 0.1}, "barrier_eV": {"r²SCAN": 0.47, "HSE06": 0.42, "DD-PBE0": 0.42, "HISS": 0.39, "HSE06, relaxed": 0.43}, "barrier's_range_across_methods": {"eV": 0.08, "percent_of_their_mean": 18}, "zero-point_change_eV": -0.07, "rates": {"100 °C": {"prefactor_THz": 360.0, "log10_of_the_rate_per_second": {"r²SCAN": 8.2, "HSE06": 8.8, "DD-PBE0": 8.9, "HISS": 9.2, "HSE06, relaxed": 8.8}, "range_in_decades": 1.0, "H's_rate_over_D's": 2.2}, "250 °C": {"prefactor_THz": 240.0, "log10_of_the_rate_per_second": {"r²SCAN": 9.9, "HSE06": 10.3, "DD-PBE0": 10.3, "HISS": 10.6, "HSE06, relaxed": 10.3}, "range_in_decades": 0.7, "H's_rate_over_D's": 1.8}, "400 °C": {"prefactor_THz": 190.0, "log10_of_the_rate_per_second": {"r²SCAN": 10.8, "HSE06": 11.1, "DD-PBE0": 11.2, "HISS": 11.3, "HSE06, relaxed": 11.1}, "range_in_decades": 0.6, "H's_rate_over_D's": 1.6}}}], "notes": ["It also shifts to and from a neighbouring place, over less than 0.2 eV and with too low a barrier back to count as a hop."]}, {"charge": "−1", "start": {"hydrogen_is": "H on metal", "hydrogen": [{"nearest_O_Å": 2.338, "its_metals": "In at 1.72 Å (4 O)", "Bader_charge_e": -0.33}]}, "search": "42 relaxations at neighbouring places, 20 NEBs and 26 saddles", "ionising": "It can give electrons to the conduction band, as it becomes a hydroxyl. In r²SCAN the lowest such way found has its top 0.53 eV over the start. That is only an upper bound, and has no rate, since the band lies well over its true edge at this k-point.", "hops": [{"hop": "H moves among the metals", "saddles_on_the_way": 2, "H_moves_Å": [3.94], "film's_change": {"furthest_move": "In by 0.91 Å", "move_over_0.5_Å": "2 In and 8 O", "bonds_broken": "6 In–O", "bonds_made": "9 In–O"}, "saddle": {"its_unstable_mode_moves_most": "H", "hydrogen": [{"nearest_O_Å": 1.905, "its_metals": "In at 1.70 Å (5 O)", "Bader_charge_e": -0.29}], "atoms_within_3.5_Å_of_the_moving_H_xyz": "H 0.00 0.00 0.00; In -0.73 1.02 1.15; O 0.68 -0.86 -1.56; In 1.36 -2.29 -0.29; O -2.51 -0.40 1.32; In 2.33 0.42 -1.71; O 2.82 0.78 0.40; O -0.32 -0.26 2.93; O 0.99 2.52 1.28; O -1.09 2.78 -0.40; In -1.07 -1.30 -2.66; O -0.15 -2.90 1.27; In -2.20 -2.49 0.95", "imaginary_wavenumber_cm⁻¹": 105}, "end": {"hydrogen_is": "H on metal", "hydrogen": [{"nearest_O_Å": 2.541, "its_metals": "In at 1.77 Å (4 O)", "Bader_charge_e": -0.39}]}, "end_over_the_start_eV": {"r²SCAN": -0.07, "HSE06": 0.05, "DD-PBE0": 0.08, "HISS": 0.21, "HSE06, relaxed": -0.03}, "barrier_eV": {"r²SCAN": 0.47, "HSE06": 0.58, "DD-PBE0": 0.6, "HISS": 0.7, "HSE06, relaxed": 0.61}, "barrier's_range_across_methods": {"eV": 0.23, "percent_of_their_mean": 39}, "zero-point_change_eV": -0.07, "rates": {"100 °C": {"prefactor_THz": 130.0, "log10_of_the_rate_per_second": {"r²SCAN": 7.8, "HSE06": 6.3, "DD-PBE0": 6.0, "HISS": 4.7, "HSE06, relaxed": 5.9}, "range_in_decades": 3.1, "H's_rate_over_D's": 1.2}, "250 °C": {"prefactor_THz": 110.0, "log10_of_the_rate_per_second": {"r²SCAN": 9.5, "HSE06": 8.4, "DD-PBE0": 8.2, "HISS": 7.3, "HSE06, relaxed": 8.2}, "range_in_decades": 2.2, "H's_rate_over_D's": 1.2}, "400 °C": {"prefactor_THz": 100.0, "log10_of_the_rate_per_second": {"r²SCAN": 10.5, "HSE06": 9.6, "DD-PBE0": 9.5, "HISS": 8.8, "HSE06, relaxed": 9.5}, "range_in_decades": 1.7, "H's_rate_over_D's": 1.2}}}, {"hop": "H moves among the metals", "saddles_on_the_way": 3, "H_moves_Å": [2.27], "film's_change": {"furthest_move": "O by 1.52 Å", "move_over_0.5_Å": "9 O, 3 In and 1 Si", "bonds_broken": "10 In–O", "bonds_made": "12 In–O"}, "saddle": {"its_unstable_mode_moves_most": "H", "hydrogen": [{"nearest_O_Å": 2.163, "its_metals": "In at 1.93 Å (5 O), In at 2.06 Å (5 O), In at 2.22 Å (5 O)", "Bader_charge_e": -0.43}], "atoms_within_3.5_Å_of_the_moving_H_xyz": "H 0.00 0.00 0.00; In 0.93 0.52 -1.62; In -1.89 0.60 0.58; O -1.70 -0.85 -1.03; In -0.23 -2.18 -0.35; O 2.05 1.01 0.27; O -0.24 2.29 0.86; O 1.76 -1.57 -1.25; O 1.01 -2.11 1.41; Si 1.37 2.20 1.11; In 2.80 -1.05 0.49; O -1.82 -0.24 2.65; O -0.10 2.16 -2.60; O -2.65 2.23 -0.49", "imaginary_wavenumber_cm⁻¹": 88}, "end": {"hydrogen_is": "H on metal", "hydrogen": [{"nearest_O_Å": 2.062, "its_metals": "In at 1.73 Å (5 O), In at 2.12 Å (5 O)", "Bader_charge_e": -0.39}]}, "end_over_the_start_eV": {"r²SCAN": 0.38, "HSE06": 0.42, "DD-PBE0": 0.43, "HISS": 0.48, "HSE06, relaxed": 0.45}, "barrier_eV": {"r²SCAN": 0.82, "HSE06": 0.9, "DD-PBE0": 0.93, "HISS": 1.09, "HSE06, relaxed": 0.89}, "barrier's_range_across_methods": {"eV": 0.27, "percent_of_their_mean": 29}, "zero-point_change_eV": -0.06, "rates": {"100 °C": {"prefactor_THz": 31.0, "log10_of_the_rate_per_second": {"r²SCAN": 2.4, "HSE06": 1.3, "DD-PBE0": 0.9, "HISS": -1.2, "HSE06, relaxed": 1.5}, "range_in_decades": 3.6, "H's_rate_over_D's": 1.2}, "250 °C": {"prefactor_THz": 23.0, "log10_of_the_rate_per_second": {"r²SCAN": 5.5, "HSE06": 4.7, "DD-PBE0": 4.4, "HISS": 2.9, "HSE06, relaxed": 4.8}, "range_in_decades": 2.6, "H's_rate_over_D's": 1.1}, "400 °C": {"prefactor_THz": 20.0, "log10_of_the_rate_per_second": {"r²SCAN": 7.2, "HSE06": 6.5, "DD-PBE0": 6.3, "HISS": 5.2, "HSE06, relaxed": 6.7}, "range_in_decades": 2.0, "H's_rate_over_D's": 1.1}}}]}], "note_on_the_runs": "A run of rough relaxations has up to four, with the time of all and the steps of the longest.", "run_times": ["rough r²SCAN relaxations of a search, in our DFT code, 21 runs (156 atoms): 170 to 1,688 s each on 4 vCPUs (AMD EPYC, Intel Xeon).", "rough r²SCAN bands, with their saddles and descents, in our DFT code, 61 runs (156 atoms): 171 to 6,941 s each on 4 vCPUs (AMD EPYC, AMD EPYC 9755, Intel Xeon).", "r²SCAN saddle search and single point, in our DFT code, 6 runs (156 atoms): 154 to 296 s each on 8 vCPUs (AMD EPYC, AMD EPYC 9755).", "single points in HSE06, DD-PBE0, HISS, with the search for lower states, in our DFT code, 10 runs (156 atoms): 35 to 47 s each on one H100.", "HSE06 saddle search and single point, in our DFT code, 5 runs (156 atoms): 27 to 34 s each on one H100.", "r²SCAN relaxation and single point, in our DFT code, 5 runs (156 atoms): 121 to 289 s each on 8 vCPUs (AMD EPYC, AMD EPYC 9755).", "HSE06 relaxation and single point, in our DFT code, 5 runs (156 atoms): 21 to 32 s each on one H100.", "the whole cell's rough r²SCAN force constants, by finite differences, in our DFT code, 8 runs (156 atoms): 135 to 207 s each on one H100.", "single points in r²SCAN, HSE06, DD-PBE0, HISS, with the search for lower states, in our DFT code, 2 runs (156 atoms): 57 to 65 s each on one H100."]}